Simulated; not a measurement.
{"formula": "Ag3PS4", "space_group": "P-43n", "property": "elastic stiffness", "method": {"name": "r²SCAN, from the stresses under small strains with the atoms relaxed, at 0 K", "program": "dft", "known_error": "In our tests of r²SCAN on semiconductors and insulators without moments, the bulk modulus was typically 6% from the measured one (167 crystals), and the shear modulus 4%, mostly too high (57)."}, "notes": ["The remaining notes are on the crystal's structure and ground state.", "r²SCAN puts Cu's and Ag's filled d levels too high, so such a compound's gap is typically 0.6 to 1.1 eV too narrow, and can close."], "caution": "Some of these results are doubtful; see the notes after them.", "values": {"bulk_modulus_GPa": null, "shear_modulus_GPa": null, "young_modulus_GPa": null, "poisson_ratio": null, "elastically_stable": null, "elastic_constants_GPa": null, "density_g_per_cm3": 4.83}, "structure": {"cell": {"a": 6.926}, "sites": [["Ag", "6c", 0.25, 0.5, 0], ["P", "2a", 0, 0, 0], ["S", "8e", 0.1718, 0.1718, 0.1718]], "relaxed_in": "r²SCAN", "starting_structure": "a calculated one from the Open Quantum Materials Database"}, "ground_state": {"method": "r²SCAN", "program": "dft", "energy_above_hull_meV_per_atom": 27, "magnetic_order": "none"}, "notes_on_the_results": {"notes": ["Two cells with opposite strains lie on average 0.08 meV per atom lower than they would if their stress were linear in the strain, so the stresses give no reliable elastic constants. That happens where the structure is a shallow saddle at 0 K, so that a small strain of either sign tips its atoms off their places.", "A linear fit to the stresses all the same gives, in GPa, C₁₁ = 51.4, C₁₂ = 61.4, C₄₄ = 17.2 (atoms relaxed under strains of about 1%). By those the crystal would be mechanically unstable. These numbers may be far off, and don't count as results.", "The remaining notes are on the crystal's structure and ground state.", "The crystal lies 27 meV per atom above another structure of this formula, a measured one (COD 1510028) in space group Pmn2_1."]}, "run_times": {"this_property": ["r²SCAN relaxation in a fixed cell for the elastic constants, 2 runs (16 atoms, 54 k-points, 7 steps): 27 to 31 s each on 16 vCPUs (AMD EPYC).", "r²SCAN relaxation in a fixed cell for the elastic constants (16 atoms, 54 k-points, 2 steps): 24 s on 4 vCPUs (AMD EPYC).", "Together these used 17 vCPU-minutes."]}}